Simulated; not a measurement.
{"subject": "Diffusion of Ar along the coincidence interface of Cu(111) with β-Si3N4(0001)", "series": ["Solutes and the host's own atoms diffusing along the coincidence interface of Cu(111) with β-Si3N4(0001), in which the moving element changes", "Diffusion of Ar along interfaces of Cu (fcc), in which the liner or cap changes"], "method": "Plane-wave PAW r²SCAN, at a cutoff of 510 eV, with no spin–orbit coupling, zero-point energy, tunnelling or entropy. The periodic cell has 116 sites and one defect, 7.6 Å from its images. Its size is fixed, as are the atoms at its second interface, 14.0 Å away through the Cu and 11.9 Å on the other side. The perfect crystal's cell has 108 sites, and meshes that are about as dense. A learned potential proposed the defect's forms and the hops between them, some of several atoms at once, from 4.5 Å into the Cu, where heights are negative, to 1.0 Å beyond the interface. The guest wasn't tried on the sites of the Si3N4 or inside that, where it may lie lower. An optimiser of ours then relaxed on r²SCAN's forces the forms that might be lowest, and the forms and saddles of the lowest routes, aiming at 0.03 eV/Å, on 6 k-points and with a Gaussian smearing of 0.25 eV. Those runs had no spin. It passed by those of the host's hops that the potential, corrected by the case's DFT results, put about 0.3 eV or more under their route's top. Hops in which atoms pass from site to site in a ring round the cell were left out. Each relaxed hop was traced from end to end, in steps that move no atom by more than about 1 Å, so a short one may have no points but its ends and its top. No frequencies were calculated. Each energy is a single point on 42 k-points, with a search for lower electronic states, extrapolated from a smearing of 0.15 eV. There the program solves a few k-points and interpolates to the rest, and the search's trials take a coarser mesh. The other methods are such single points on r²SCAN's deciding structures, on 42 k-points, scaled to their own volume of Cu: PBEsol (480 eV, lengths × 0.9964) and RPBE (480 eV, lengths × 1.0269). Lengths, charges and moments are r²SCAN's. A route is a chain of hops that carries Ar on without end, at least partly along the named direction, and its migration barrier is its highest point over that defect's lowest form. A guest and its vacancy or extra atom travel together, within about half the cell's width, so routes on which they part are left out. Each activation energy counts from the lowest state in its own cell, so where the interface binds the mover it can have a higher one than the crystal and still carry more. An activation energy adds the cost of forming that defect from the lowest state of Ar in the same cell, with the host's atoms taken from or given to the perfect crystal.", "known_errors": "In random cases without a gap, a second search, twice as hard and on another potential, changed the easiest direction's value by 0.03 eV on average (2% of the mean value), and by over 0.1 eV in 4 of 32, and the other direction's by 0.02 eV on average (1% of the mean value), and by over 0.1 eV in 3 of 32. In tests, mostly of metals' grain boundaries, a new search in a cell of about twice the area changed the easiest direction's value by 0.15 eV on average (8% of the mean value), and by over 0.1 eV in 7 of 12, and the other direction's by 0.13 eV on average (6% of the mean value), and by over 0.1 eV in 3 of 11. One ordered boundary or interface at 0 K isn't a real one, which is more disordered and has many routes.", "lab_check": "This sort missed its lab check, of activation energies along wires' interfaces. Differences between liners or caps were off by 0.39 eV, or 128% of their measured size. Real liners and caps are often amorphous, and ours are crystals.", "clean_interface": {"method": "r²SCAN", "surface_cells_of_wire_and_partner": [9, 1], "angle_between_their_shortest_lattice_vectors_deg": 0.0, "wire_strain_percent": 0, "partner_principal_strains_percent": [-0.3, -0.3], "wire_thickness_A": 14.0, "partner_thickness_A": 11.8, "wire_atoms_in_a_full_layer": 9, "wire_atoms_added_at_the_interface": -3, "wires_outer_layers": [{"atoms": 6, "spacing_from_the_partners_first_layer_A": 1.36}], "pairs_across_the_interface": {"Cu-N": {"shortest_A": 2.0, "within_2.44_A": {"pairs_per_nm2": 12.0, "mean_A": 2.01}}, "Cu-Si": {"shortest_A": 2.43, "within_2.92_A": {"pairs_per_nm2": 12.0, "mean_A": 2.51}}}, "work_of_parting_one_layer_within_the_wire_J_m2": 2.68, "found_by": "learned potentials' searches over translations and the number of the wire's atoms, with the lowest forms relaxed in r²SCAN. The orientation and termination were chosen, and the interface was kept sharp."}, "doubts": ["Some of these results are doubtful; see the notes after them."], "in_the_perfect_crystal": [{"defect": "Ar on a site", "searched": {"PET-MAD": {"starts": 5, "forms": 1}, "r²SCAN": {"forms": 1}}, "forms": [{"form": "A", "Ar": {"neighbours_A": {"Cu": [2.67, 2.67, 2.67, 2.67, 2.67, 2.67, 2.67, 2.67, 2.67, 2.67, 2.67, 2.67]}, "next_atom_beyond_those_A": 3.57, "Voronoi_volume_A3": 13.4, "from_the_nearest_Cu_site_A": 0.01, "Bader_charge_e": -0.15}, "over_the_lowest_form_eV": {"r²SCAN": 0.0}}], "lowest_form_over_the_lowest_state_of_Ar_here_eV": {"r²SCAN": 0.01, "PBEsol": 0.0, "RPBE": 0.03}}, {"defect": "Ar in place of Cu, with one Cu vacancy", "searched": {"PET-MAD": {"starts": 20, "forms": 5, "paths": 7}, "r²SCAN": {"forms": 2, "paths": 1}}, "forms": [{"form": "A", "Ar": {"neighbours_A": {"Cu": [2.44, 2.44, 2.44, 2.44]}, "next_atom_beyond_those_A": 2.89, "Voronoi_volume_A3": 16.1, "from_the_nearest_Cu_site_A": 1.26, "Bader_charge_e": -0.11}, "emptiest_Cu_site_before_it_was_emptied": {"neighbours_A": {"Cu": [2.53, 2.53, 2.53, 2.53, 2.53, 2.53, 2.53, 2.53, 2.53, 2.53, 2.53, 2.53]}, "next_atom_beyond_those_A": 3.58, "Voronoi_volume_A3": 11.4}, "nearest_atom_to_that_site_now_A": 1.26, "Ar_to_that_A": 1.26, "over_the_lowest_form_eV": {"r²SCAN": 0.0}}, {"form": "B", "Ar": {"neighbours_A": {"Cu": [2.66, 2.66, 2.66, 2.66, 2.67, 2.67, 2.67, 2.67, 2.68, 2.68, 2.7, 2.7]}, "next_atom_beyond_those_A": 3.56, "Voronoi_volume_A3": 13.5, "from_the_nearest_Cu_site_A": 0.01, "Bader_charge_e": -0.15}, "emptiest_Cu_site_before_it_was_emptied": {"neighbours_A": {"Cu": [2.53, 2.53, 2.53, 2.53, 2.53, 2.53, 2.53, 2.53, 2.53, 2.53, 2.53, 2.53]}, "next_atom_beyond_those_A": 3.58, "Voronoi_volume_A3": 11.4}, "nearest_atom_to_that_site_now_A": 2.37, "Ar_to_that_A": 4.37, "over_the_lowest_form_eV": {"r²SCAN": 1.13}}], "lowest_form_over_the_lowest_state_of_Ar_here_eV": {"r²SCAN": 0.0, "PBEsol": 0.14, "RPBE": 0.0}, "main_hops": [{"hop": 1, "between_forms": ["A", "B"], "atoms_that_move_A": [["Cu", 2.38], ["Ar", 1.26]], "Ar_at_the_top": {"neighbours_A": {"Cu": [2.51, 2.53, 2.57, 2.64, 2.66, 2.73, 2.78, 2.8, 2.81, 2.83, 2.87, 2.93]}, "next_atom_beyond_those_A": 3.3, "Voronoi_volume_A3": 14.1, "Bader_charge_e": -0.14}, "top_over_its_two_ends_eV": {"r²SCAN": [1.31, 0.18]}, "top_over_the_lowest_form_eV": {"r²SCAN": 1.31}}], "lowest_route_in_any_direction": {"hops_in_a_repeat": 4, "repeat_A": 2.53, "highest_hop": 1, "migration_barrier_eV": {"r²SCAN": 1.31, "PBEsol": 1.3, "RPBE": 1.14}}}, {"defect": "Ar as an interstitial, or on a site beside an interstitial Cu atom", "not_calculated": "The learned potential put this defect's forms, and any routes that it found, over 1 eV above another's."}], "at_the_interface": [{"defect": "Ar on a site", "searched": {"PET-MAD": {"starts": 21, "forms": 5}, "r²SCAN": {"forms": 1}}, "forms": [{"form": "A", "Ar": {"height_A": -1.97, "neighbours_A": {"Cu": [2.45, 2.51, 2.63, 2.67, 2.8, 3.02, 3.05], "N": [2.77], "Si": [3.1]}, "next_atom_beyond_those_A": 3.1, "Voronoi_volume_A3": 16.5, "from_the_nearest_Cu_site_A": 0.95, "Bader_charge_e": -0.1}, "over_the_lowest_form_eV": {"r²SCAN": 0.0}}]}, {"defect": "Ar in place of Cu, with one Cu vacancy", "searched": {"PET-MAD": {"starts": 102, "forms": 51, "paths": 134}, "r²SCAN": {"forms": 12, "paths": 15, "further_tops_looked_at": 2}}, "forms": [{"form": "A", "Ar": {"height_A": -2.12, "neighbours_A": {"Cu": [2.38, 2.58, 2.83, 3.0], "N": [2.8]}, "next_atom_beyond_those_A": 3.11, "Voronoi_volume_A3": 19.3, "from_the_nearest_Cu_site_A": 1.35, "Bader_charge_e": -0.08}, "emptiest_Cu_site_before_it_was_emptied": {"height_A": -2.75, "neighbours_A": {"Cu": [2.49, 2.49, 2.51, 2.51, 2.51, 2.51, 2.51, 2.51, 2.52, 2.56]}, "next_atom_beyond_those_A": 3.47, "Voronoi_volume_A3": 13.0}, "nearest_atom_to_that_site_now_A": 1.48, "Ar_to_that_A": 1.48, "over_the_lowest_form_eV": {"r²SCAN": 0.0}}, {"form": "B", "Ar": {"height_A": -1.78, "neighbours_A": {"Cu": [2.68, 2.7, 2.78, 2.8, 2.85, 2.89, 3.06, 3.08, 3.31, 3.38, 3.43], "N": [2.84, 2.97], "Si": [3.04, 3.07]}, "next_atom_beyond_those_A": 3.81, "Voronoi_volume_A3": 18.0, "from_the_nearest_Cu_site_A": 0.99, "Bader_charge_e": -0.09}, "emptiest_Cu_site_before_it_was_emptied": {"height_A": -0.68, "neighbours_A": {"N": [2.01]}, "next_atom_beyond_those_A": 2.46, "Voronoi_volume_A3": 12.8}, "nearest_atom_to_that_site_now_A": 1.66, "Ar_to_that_A": 1.66, "over_the_lowest_form_eV": {"r²SCAN": 0.42}}, {"form": "C", "Ar": {"height_A": -1.1, "neighbours_A": {"Cu": [2.49, 2.61, 2.61, 2.65, 2.81, 2.89, 3.13], "N": [2.79, 3.04], "Si": [3.14]}, "next_atom_beyond_those_A": 3.22, "Voronoi_volume_A3": 17.7, "from_the_nearest_Cu_site_A": 0.64, "Bader_charge_e": -0.08}, "emptiest_Cu_site_before_it_was_emptied": {"height_A": -2.71, "neighbours_A": {"Cu": [2.5, 2.5, 2.51, 2.51, 2.52, 2.53, 2.53, 2.54, 2.54, 2.55, 2.55, 2.56]}, "next_atom_beyond_those_A": 3.55, "Voronoi_volume_A3": 11.4}, "nearest_atom_to_that_site_now_A": 1.93, "Ar_to_that_A": 1.93, "over_the_lowest_form_eV": {"r²SCAN": 1.23}}], "lowest_form_over_the_lowest_state_of_Ar_here_eV": {"r²SCAN": 0.0, "PBEsol": 0.0, "RPBE": 0.0}, "main_hops": [{"hop": 1, "between_forms": ["B", "C"], "atoms_that_move_A": [["Cu", 2.74], ["Ar", 1.83]], "Ar_at_the_top": {"height_A": -0.75, "neighbours_A": {"Cu": [2.35, 2.51, 2.71, 2.76, 2.79, 2.84], "N": [2.62, 2.94, 3.01], "Si": [3.02]}, "next_atom_beyond_those_A": 3.29, "Voronoi_volume_A3": 16.7, "Bader_charge_e": -0.07}, "top_over_its_two_ends_eV": {"r²SCAN": [1.76, 0.95]}, "top_over_the_lowest_form_eV": {"r²SCAN": 2.18}}], "lowest_route_along_[-101]": {"hops_in_a_repeat": 20, "repeat_A": {"[-101]": 3.79, "[1-21]": 6.57}, "highest_hop": 1, "migration_barrier_eV": {"r²SCAN": 2.18, "PBEsol": 2.21, "RPBE": 1.79}}, "lowest_route_along_[1-21]": {"hops_in_a_repeat": 20, "repeat_A": {"[-101]": 3.79, "[1-21]": 6.57}, "highest_hop": 1, "migration_barrier_eV": {"r²SCAN": 2.18, "PBEsol": 2.21, "RPBE": 1.79}}}, {"defect": "Ar as an interstitial, or on a site beside an interstitial Cu atom", "searched": {"PET-MAD": {"starts": 174, "forms": 34, "paths": 300}, "r²SCAN": {"forms": 7, "paths": 5, "further_tops_looked_at": 11}}, "forms": [{"form": "A", "Ar": {"height_A": -0.61, "neighbours_A": {"Cu": [2.54, 2.6, 2.6, 2.69, 2.74, 2.76, 3.1, 3.21], "N": [2.64, 2.84, 2.84], "Si": [3.19, 3.21]}, "next_atom_beyond_those_A": 3.22, "Voronoi_volume_A3": 15.6, "from_the_nearest_Cu_site_A": 0.73, "Bader_charge_e": -0.08}, "Cu_atom_farthest_off_a_site": {"height_A": -1.18, "neighbours_A": {"N": [1.97], "Cu": [2.31, 2.37, 2.45, 2.54, 2.61], "Si": [2.48]}, "next_atom_beyond_those_A": 2.71, "Voronoi_volume_A3": 13.2, "from_the_nearest_Cu_site_A": 1.9}, "Ar_to_that_A": 3.21, "host_atoms_well_off_their_sites": 1, "over_the_lowest_form_eV": {"r²SCAN": 0.0}}, {"form": "B", "Ar": {"height_A": -0.58, "neighbours_A": {"Si": [2.39], "Cu": [2.54, 2.59, 2.97, 3.06], "N": [2.66, 2.81, 2.84, 2.99]}, "next_atom_beyond_those_A": 3.17, "Voronoi_volume_A3": 17.2, "from_the_nearest_Cu_site_A": 0.76, "Bader_charge_e": -0.11}, "Cu_atom_farthest_off_a_site": {"height_A": -1.22, "neighbours_A": {"N": [2.14], "Si": [2.24], "Cu": [2.29, 2.34, 2.44, 2.44, 2.61, 2.62, 2.62]}, "next_atom_beyond_those_A": 3.04, "Voronoi_volume_A3": 12.0, "from_the_nearest_Cu_site_A": 1.82}, "Ar_to_that_A": 3.4, "host_atoms_well_off_their_sites": 1, "over_the_lowest_form_eV": {"r²SCAN": 0.22}}, {"form": "C", "Ar": {"height_A": -0.64, "neighbours_A": {"Si": [2.3], "Cu": [2.54, 2.55, 2.75, 2.82, 2.91, 3.02], "N": [2.65, 2.73, 2.97]}, "next_atom_beyond_those_A": 3.15, "Voronoi_volume_A3": 16.0, "from_the_nearest_Cu_site_A": 0.79, "Bader_charge_e": -0.14}, "Cu_atom_farthest_off_a_site": {"height_A": -1.25, "neighbours_A": {"N": [2.05], "Cu": [2.25, 2.32], "Si": [2.28]}, "next_atom_beyond_those_A": 2.58, "Voronoi_volume_A3": 12.3, "from_the_nearest_Cu_site_A": 1.85}, "Ar_to_that_A": 3.45, "host_atoms_well_off_their_sites": 1, "over_the_lowest_form_eV": {"r²SCAN": 0.96}}], "main_hops": [{"hop": 1, "between_forms": ["one that isn't listed", "one that isn't listed"], "atoms_that_move_A": [["Cu", 2.76], ["Cu", 0.86], ["Ar", 0.86]], "Ar_at_the_top": {"height_A": -0.18, "neighbours_A": {"Cu": [2.44, 2.52, 2.73], "N": [2.69, 2.73, 2.82], "Si": [2.87, 2.89, 2.94]}, "next_atom_beyond_those_A": 3.2, "Voronoi_volume_A3": 17.0, "Bader_charge_e": -0.06}, "top_over_the_lowest_form_eV": {"r²SCAN": 1.68}}, {"hop": 2, "between_forms": ["B", "C"], "atoms_that_move_A": [["Cu", 3.08], ["Cu", 2.19], ["Cu", 1.7], ["Ar", 1.51]], "Ar_at_the_top": {"height_A": -0.65, "neighbours_A": {"Si": [2.22], "Cu": [2.56, 2.68, 2.71, 2.87, 2.92, 2.97], "N": [2.77, 2.87, 2.87, 2.99]}, "next_atom_beyond_those_A": 3.22, "Voronoi_volume_A3": 16.5, "Bader_charge_e": -0.14}, "top_over_its_two_ends_eV": {"r²SCAN": [1.53, 0.78]}, "top_over_the_lowest_form_eV": {"r²SCAN": 1.74}}], "lowest_route_along_[-101]": {"highest_hop": 2, "migration_barrier_eV": {"r²SCAN": 1.74, "PBEsol": 2.01, "RPBE": 1.22}}, "lowest_route_along_[1-21]": {"highest_hop": 2, "migration_barrier_eV": {"r²SCAN": 1.74, "PBEsol": 2.01, "RPBE": 1.22}}}], "result": {"in the perfect crystal": {"carried_in_r²SCAN_by": "Ar in place of Cu, with one Cu vacancy", "activation_energy_eV": {"r²SCAN": 1.31, "PBEsol": 1.44, "RPBE": 1.14}}, "along [-101]": {"carried_in_r²SCAN_by": "Ar in place of Cu, with one Cu vacancy", "activation_energy_eV": {"r²SCAN": 2.18, "PBEsol": 2.21, "RPBE": 1.79}}, "along [1-21]": {"carried_in_r²SCAN_by": "Ar in place of Cu, with one Cu vacancy", "activation_energy_eV": {"r²SCAN": 2.18, "PBEsol": 2.21, "RPBE": 1.79}}, "segregation_energy_eV_negative_if_bound": {"r²SCAN": -2.68, "PBEsol": -2.45, "RPBE": -2.42}, "easiest_top_over_the_lowest_state_in_the_perfect_crystal_eV": {"r²SCAN": -0.5, "PBEsol": -0.24, "RPBE": -0.64}, "easiest_direction_less_the_perfect_crystal_eV": {"r²SCAN": 0.87, "PBEsol": 0.77, "RPBE": 0.64}, "agreement": "The methods agree on the sign. In r²SCAN, PBEsol and RPBE the activation energy is higher along the interface. They span 0.23 eV, or 26% of the largest.", "with_the_segregation_energy_counted": {"about": "That difference plus the segregation energy is the change in the activation energy of the flux of Ar, while it's dilute and in equilibrium with the perfect crystal. A strongly bound one soon fills its sites, and then gains less.", "easiest_direction_less_the_perfect_crystal_eV": {"r²SCAN": -1.81, "PBEsol": -1.68, "RPBE": -1.78}, "agreement": "The methods agree on the sign. In r²SCAN, PBEsol and RPBE that flux has a lower activation energy along the interface. They span 0.13 eV, or 7% of the largest."}, "log10_rates": {"about": "The common logarithm of (kT/h) exp(−E/kT), per second, with that activation energy as E. The prefactor is assumed, and entropies and correlation are left out, so it may be off by a few powers of ten.", "at_100_C": {"easiest direction": {"r²SCAN": -16.6, "PBEsol": -17.0, "RPBE": -11.3, "spread": 5.7}, "perfect crystal": {"r²SCAN": -4.8, "PBEsol": -6.6, "RPBE": -2.5, "spread": 4.1}}, "at_400_C": {"easiest direction": {"r²SCAN": -3.2, "PBEsol": -3.4, "RPBE": -0.3, "spread": 3.1}, "perfect crystal": {"r²SCAN": 3.3, "PBEsol": 2.4, "RPBE": 4.6, "spread": 2.2}}}}, "structures": {"of": "Ar in place of Cu, with one Cu vacancy, at the interface, relaxed in r²SCAN", "cell_A": [[7.5849, 0.0, 0.0], [-3.7924, 6.5687, 0.0], [0.0, 0.0, 25.8632]], "interface_at_z_A": 12.93, "symbols": "Si Si Si N N N N Si Si Si N N N N Cu Cu Cu Cu Cu Cu Cu Cu Cu Si Si Si N N N N Si Si Si N N N N Si Si Si N N N N Si Si Si N N N N Si Si Si N N N N Si Si Si N N N N Cu Cu Cu Cu Cu Cu Cu Cu Cu Cu Cu Cu Cu Cu Cu Cu Cu Cu Cu Cu Cu Cu Cu Cu Cu Cu Cu Cu Cu Cu Cu Cu Cu Cu Cu Cu Cu Cu Cu Cu Cu Cu Cu Cu Cu Cu Cu Cu Cu Ar", "lowest_form_A": [[0.22, 2.67, 22.4], [1.38, 5.42, 22.4], [-1.58, 5.06, 22.4], [0.01, 4.39, 22.44], [6.22, 1.98, 22.35], [2.78, 4.4, 22.35], [2.4, 0.21, 22.35], [3.6, 3.95, 23.8], [2.38, 1.15, 23.8], [5.42, 1.49, 23.8], [3.8, 2.2, 23.8], [-2.41, 4.61, 23.84], [1.02, 2.18, 23.84], [1.41, 6.37, 23.84], [2.53, 3.04, 25.83], [1.3, 5.21, 25.47], [3.7, 0.68, 25.83], [5.16, 2.87, 25.83], [3.75, 5.14, 25.85], [6.37, 0.77, 25.85], [0.07, 2.86, 25.47], [-1.35, 5.09, 25.47], [1.28, 0.68, 25.85], [0.3, 2.64, 13.64], [1.35, 5.48, 13.63], [-1.64, 5.0, 13.63], [0.0, 4.37, 13.56], [6.26, 2.01, 13.64], [2.71, 4.4, 13.65], [2.43, 0.14, 13.66], [3.57, 3.91, 15.08], [2.43, 1.13, 15.08], [5.4, 1.53, 15.07], [3.8, 2.19, 14.99], [-2.43, 4.59, 15.13], [1.04, 2.16, 15.14], [1.4, 6.38, 15.13], [0.21, 2.66, 16.57], [1.39, 5.41, 16.56], [-1.58, 5.06, 16.57], [0.0, 4.38, 16.54], [6.21, 1.97, 16.55], [2.78, 4.39, 16.56], [2.4, 0.21, 16.56], [3.6, 3.91, 18.01], [2.41, 1.16, 18.01], [5.38, 1.51, 18.0], [3.8, 2.19, 17.99], [-2.41, 4.62, 18.02], [1.01, 2.17, 18.02], [1.41, 6.36, 18.02], [0.2, 2.67, 19.48], [1.39, 5.42, 19.47], [-1.58, 5.07, 19.48], [0.0, 4.38, 19.48], [6.21, 1.96, 19.46], [2.79, 4.4, 19.46], [2.39, 0.22, 19.46], [3.6, 3.91, 20.91], [2.41, 1.17, 20.91], [5.38, 1.51, 20.91], [3.8, 2.2, 20.93], [-2.4, 4.62, 20.93], [1.01, 2.18, 20.93], [1.41, 6.36, 20.93], [3.8, 2.2, 1.98], [2.5, 4.42, 1.96], [1.26, 6.57, 1.94], [-1.22, 2.22, 1.96], [-2.51, 4.39, 1.94], [0.0, 0.02, 2.0], [1.27, 2.22, 1.94], [0.0, 4.39, 1.67], [-1.26, 6.53, 1.96], [5.07, 1.48, 4.0], [3.79, 3.68, 4.01], [2.53, 5.86, 4.01], [0.01, 1.49, 4.01], [-1.25, 3.68, 3.98], [-2.53, 5.85, 4.01], [2.52, 1.47, 4.0], [1.25, 3.68, 3.98], [0.0, 5.84, 3.98], [-0.0, 2.96, 6.06], [-1.28, 5.14, 6.05], [1.25, 0.76, 6.05], [2.52, 2.94, 6.06], [1.28, 5.14, 6.05], [3.79, 0.76, 6.05], [5.06, 2.95, 6.06], [3.79, 5.13, 6.07], [6.32, 0.76, 6.04], [1.24, 2.24, 8.12], [-0.0, 4.46, 8.04], [2.48, 0.06, 8.1], [3.79, 2.23, 8.13], [2.52, 4.39, 8.17], [5.09, 0.05, 8.09], [6.32, 2.23, 8.12], [-2.52, 4.4, 8.15], [-0.01, 0.01, 8.11], [2.5, 1.59, 10.21], [-0.01, 6.1, 10.04], [5.06, 1.54, 10.2], [3.83, 3.68, 10.21], [2.51, 5.84, 10.19], [-0.01, 1.36, 10.15], [-2.52, 5.87, 10.2], [2.51, 2.95, 12.29], [6.23, 0.58, 12.22], [5.07, 2.93, 12.3], [3.95, 5.11, 12.23], [1.2, 0.86, 12.23], [3.78, 0.67, 12.25], [-0.07, 3.85, 10.81]], "top_of_the_easiest_route_A": [[0.22, 2.67, 22.4], [1.38, 5.42, 22.4], [-1.58, 5.06, 22.4], [0.01, 4.39, 22.44], [6.22, 1.98, 22.35], [2.78, 4.4, 22.35], [2.4, 0.21, 22.35], [3.6, 3.95, 23.8], [2.38, 1.15, 23.8], [5.42, 1.49, 23.8], [3.8, 2.2, 23.8], [-2.41, 4.61, 23.84], [1.02, 2.18, 23.84], [1.41, 6.37, 23.84], [2.53, 3.04, 25.83], [1.3, 5.21, 25.47], [3.7, 0.68, 25.83], [5.16, 2.87, 25.83], [3.75, 5.14, 25.85], [6.37, 0.77, 25.85], [0.07, 2.86, 25.47], [-1.35, 5.09, 25.47], [1.28, 0.68, 25.85], [0.11, 2.54, 13.66], [1.35, 5.48, 13.7], [-1.61, 4.96, 13.67], [0.04, 4.3, 13.53], [6.07, 2.03, 13.68], [2.85, 4.74, 13.76], [2.39, 0.12, 13.63], [3.56, 4.0, 15.1], [2.38, 1.12, 15.08], [5.26, 1.56, 15.12], [3.68, 2.25, 15.02], [-2.38, 4.54, 15.16], [0.95, 2.11, 15.12], [1.23, 6.41, 15.18], [0.16, 2.65, 16.57], [1.35, 5.43, 16.59], [-1.58, 5.06, 16.59], [-0.01, 4.37, 16.56], [6.15, 1.97, 16.56], [2.77, 4.45, 16.58], [2.36, 0.21, 16.56], [3.58, 3.92, 18.02], [2.38, 1.16, 18.01], [5.34, 1.52, 18.02], [3.76, 2.2, 18.0], [-2.42, 4.61, 18.04], [0.98, 2.16, 18.02], [1.37, 6.37, 18.05], [0.19, 2.67, 19.48], [1.37, 5.42, 19.49], [-1.59, 5.07, 19.48], [-0.01, 4.38, 19.49], [6.19, 1.97, 19.47], [2.78, 4.41, 19.48], [2.38, 0.22, 19.46], [3.6, 3.91, 20.91], [2.4, 1.17, 20.91], [5.37, 1.51, 20.92], [3.79, 2.2, 20.94], [-2.41, 4.62, 20.94], [1.0, 2.18, 20.92], [1.4, 6.36, 20.94], [3.83, 2.2, 1.97], [2.52, 4.42, 1.95], [1.29, 6.57, 1.94], [-1.18, 2.22, 1.94], [-2.48, 4.39, 1.92], [0.03, 0.01, 1.99], [1.3, 2.21, 1.93], [0.03, 4.39, 1.66], [-1.24, 6.53, 1.96], [5.13, 1.48, 3.99], [3.84, 3.67, 3.98], [2.58, 5.86, 4.0], [0.06, 1.48, 3.99], [-1.2, 3.69, 3.93], [-2.48, 5.84, 3.99], [2.58, 1.47, 3.99], [1.3, 3.68, 3.94], [0.06, 5.84, 3.96], [0.04, 2.96, 5.97], [-1.17, 5.15, 6.01], [1.34, 0.71, 6.01], [2.59, 2.94, 6.02], [1.35, 5.13, 6.03], [3.88, 0.76, 6.05], [5.12, 2.95, 6.02], [3.86, 5.12, 6.05], [6.42, 0.75, 6.04], [1.23, 2.16, 7.92], [0.14, 4.39, 8.04], [2.64, 0.08, 8.15], [3.86, 2.25, 8.11], [2.62, 4.38, 8.17], [5.19, 0.04, 8.06], [6.37, 2.21, 8.09], [-2.36, 4.46, 8.02], [0.11, -0.01, 8.14], [2.14, 2.63, 9.91], [0.24, 5.79, 10.02], [5.07, 1.47, 10.15], [4.21, 3.85, 10.07], [2.67, 5.83, 10.2], [0.01, 1.44, 10.2], [-0.96, 3.68, 10.06], [-2.23, 5.98, 10.27], [6.19, 0.64, 12.22], [5.45, 3.15, 12.11], [4.0, 5.14, 12.24], [1.04, 0.8, 12.3], [3.81, 0.16, 12.17], [2.74, 2.65, 12.19]]}, "notes_on_the_results": {"doubts": ["For Ar in place of Cu, with one Cu vacancy, at the interface: in this narrow cell it can travel through its periodic image, by a closed row of displaced atoms or by leaving a part of itself behind, which is no lone defect's route. Such forms, and the hops whose proposed paths do so, were set aside. ", "For Ar as an interstitial, or on a site beside an interstitial Cu atom, at the interface: it probably lies lower just beyond the searched zone, so it may not stay at the interface.", "For Ar as an interstitial, or on a site beside an interstitial Cu atom, at the interface: its highest hop along [-101] moves 4 atoms at once, by 8.5 Å in all, in a cell only 7.6 Å wide, so its barrier may depend on that width.", "For Ar as an interstitial, or on a site beside an interstitial Cu atom, at the interface: its highest hop along [1-21] moves 4 atoms at once, by 8.5 Å in all, in a cell only 7.6 Å wide, so its barrier may depend on that width."]}, "run_times": ["search for forms and paths on the learned potential PET-MAD, 25 runs (107 to 117 atoms): 2 to 4,745 s each on 8 vCPUs (AMD EPYC, Intel Xeon).", "search for forms and paths on the learned potential PET-MAD, 4 runs (115 to 117 atoms): 37 to 3,751 s each on 16 vCPUs (AMD EPYC, Intel Xeon).", "force constants on the learned potential PET-MAD, from which DFT's optimiser starts, 14 runs (115 to 117 atoms): 36 to 181 s each on 8 vCPUs (AMD EPYC, Intel Xeon).", "r²SCAN relaxations of forms, paths and saddles in the DFT code, 20 runs (115 to 117 atoms): 10 to 118 s each on one H100.", "r²SCAN single point, with a search for lower electronic states, in the DFT code, 15 runs (107 to 117 atoms): 31 to 48 s each on one H100.", "PBEsol stresses of the perfect crystal, for its lattice, in the DFT code (1 atoms): 4 s on 16 vCPUs (AMD EPYC).", "PBEsol single point, with a search for lower electronic states, in the DFT code, 9 runs (107 to 117 atoms): 19 to 33 s each on one H100.", "RPBE stresses of the perfect crystal, for its lattice, in the DFT code (1 atoms): 5 s on 16 vCPUs (AMD EPYC).", "RPBE single point, with a search for lower electronic states, in the DFT code, 9 runs (107 to 117 atoms): 20 to 30 s each on one H100.", "r²SCAN single point, with a search for lower electronic states, in the DFT code (116 atoms): 39 s on one H200.", "PBEsol single point, with a search for lower electronic states, in the DFT code (116 atoms): 24 s on one H200.", "RPBE single point, with a search for lower electronic states, in the DFT code (116 atoms): 19 s on one H200.", "r²SCAN relaxations of forms, paths and saddles in the DFT code, 4 runs (107 to 108 atoms): 237 to 719 s each on 8 vCPUs (AMD EPYC 9755)."]}